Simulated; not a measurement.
{"formula": "Ba3In2O5F2", "space_group": "I4/mmm", "property": "point defect", "of": {"defect": "F vacancy"}, "method": {"name": "r²SCAN supercell at one k-point, searched from several starting structures in PBEsol, corrected for its size, and set against HSE06's band edges", "program": "VASP 6.6.1, with our DFT code for the band edges and the permittivity, and pydefect 0.10.1 for the correction", "known_error": "Seven anion vacancies' levels were 0.6 eV from measured ones on average; formation energies were 0.5 eV off for Schottky and Frenkel pairs, nearly all in halides, and a like calculation of neutral oxygen vacancies was 0.8 eV off."}, "notes": ["Charges from +1 to −1 were calculated, in a supercell of 108 atoms whose images lie 12.6 Å apart. There, at one mean-value k-point, away from Γ, VASP relaxed six defect structures with PBEsol, and then, with r²SCAN, the best at each charge that the defect held. A relaxation stops, often at its first step in the second functional, once it is predicted to gain under 4 meV more in the first or 8 meV in the second, and that gain is counted. One that runs out of steps may have up to 50 meV left. The size correction (after Kumagai and Oba) uses a static permittivity of 17 to 25 by axis.", "The remaining notes are on the crystal's structure and ground state.", "The gap of an oxide of Zn, Cd, In or tetravalent Sn in r²SCAN is often half the real one."], "caution": "Some of these results are doubtful; see the notes after them.", "structure": {"cell": {"a": 4.2, "c": 22.729}, "sites": [["Ba", "2a", 0, 0, 0], ["Ba", "4e", 0, 0, 0.1765], ["In", "4e", 0, 0, 0.4082], ["O", "2b", 0, 0, 0.5], ["O", "8g", 0, 0.5, 0.1039], ["F", "4e", 0, 0, 0.296]], "relaxed_in": "r²SCAN", "starting_structure": "a calculated one from the Materials Project"}, "values": {"stable_charges": null, "transition_levels": null, "formation_energy_with_fermi_level_at_valence_band_top_eV": null, "formation_energy_with_fermi_level_in_mid_gap_eV": null}, "ground_state": {"method": "r²SCAN", "program": "our DFT code", "energy_above_hull_meV_per_atom": 10, "magnetic_order": "none"}, "notes_on_the_results": {"notes": ["The band edges are HSE06's, by our DFT code, 3.2 eV apart. Aligned by the mean electrostatic potential, HSE06's valence-band top lies 0.61 eV below r²SCAN's, and its conduction-band bottom 0.20 eV above r²SCAN's, whose gap is 2.40 eV with the supercell's settings. Unless it is said below, a deep level stays put while those edges move, so its depth changes by that edge's shift.", "The defect's levels aren't settled, since the perfect crystal itself gains by the distortion that the defect sets off.", "What follows is what came out all the same, and none of it is settled. Started from the distortion around one of the defect's states, the perfect supercell falls by 0.31 eV in PBEsol, and each state's energy may hold a gain of that kind. As the Fermi level rises through the gap, the defect's charge goes from +1 to −1. (+1/−1) isn't settled: at a charge of 0, the search for a trapped electron found only one that has at most a quarter of its orbital on any one atom, and whose depth this method can't give. Such a carrier can still be a small polaron that one atom shares with its neighbours. By r²SCAN or r²SCAN+rVV10, with the self-interaction taken out, most that we examined had over two thirds of their orbital on seven atoms. Whatever that state's energy, the charges +1 and −1 cross 2.74 eV above the valence-band top and 0.47 eV below the conduction-band bottom, so the donor level is at least that deep. The charge of −1 may not be stable at all, since the state at a charge of 0 may lie lower.", "At a charge of +1, its nearest In (at first 2.55 Å away) moves about 0.05 Å inwards, its 5 nearest Ba (at first 2.72 to 3.03 Å away) move about 0.15 Å outwards, and its 4 nearest O (at first 3.10 Å away) move about 0.2 Å inwards. At a charge of −1, its nearest In (at first 2.55 Å away) moves about 0.35 Å inwards, its 5 nearest Ba (at first 2.72 to 3.03 Å away) move about 0.05 Å outwards, and its 4 nearest O (at first 3.10 Å away) move about 0.2 Å outwards.", "Formation energy, not settled: 0.39 eV with the Fermi level in mid-gap (−1.21 eV at the valence-band top and 1.06 eV at the conduction-band bottom), under the conditions of growth that favour the defect most, with a chemical potential, counted from the element at 0 K, of −4.93 eV for F, in equilibrium with elemental In, solid BaF₂ from the Materials Project, solid BaIn₂O₄ from OQMD and solid Ba₂InO₃F from the Materials Project. Under the conditions that favour it least, it costs 1.01 eV more. Where the energy is below zero, the defect would form until it had moved the Fermi level. These energies put the crystal 10 meV per atom above its competing phases of other formulas, which is within the functional's error, so it is taken as level with them, which narrows the chemical potentials' range or fixes them.", "These further numbers aren't settled. A state at a charge of 0 isn't counted, since a carrier might trap itself more deeply. If it is counted, then by r²SCAN's own states, at +1, 0 and −1, (+1/0) lies 0.64 eV below the conduction-band bottom, and (0/−1) lies 0.30 eV below the conduction-band bottom. At a charge of 0 the search for a trapped electron found one that is bound by 0.93 eV, but only 16% of it lies on its leading atom. The distortion that traps the electron costs 0.86 eV, so that its light would peak at 1.43 eV."]}, "run_times": {"this_property": ["Our DFT code, r²SCAN single point (12 atoms, 49 k-points): 9 s on 4 vCPUs (AMD EPYC).", "Our DFT code, HSE06 single point with band energies (12 atoms, 49 k-points, bands at 2 k-points): 47 s on 16 vCPUs (AMD EPYC).", "Our DFT code, r²SCAN single point with band energies (12 atoms, 147 k-points, bands at 4 k-points): 14 s on 4 vCPUs (AMD EPYC).", "Our DFT code, r²SCAN DFPT Γ-point phonons, permittivity and Born charges with their ground state (12 atoms, 49 k-points, further k-points of its own for the field's response): 19 s on 16 vCPUs (AMD EPYC).", "pydefect, finite-size charge corrections, 8 runs: 2 to 4 s each on 4 vCPUs, summing to 24 s.", "Its runs, timed or not, include those on the perfect crystal, and any on an element, but not those behind its hull of competing phases."]}}